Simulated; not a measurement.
{"formula": "SrMo2O5(SeO3)2", "space_group": "P-1", "property": "dielectric response", "method": {"name": "r²SCAN perturbation theory for the field, and r²SCAN+rVV10 finite displacements for the vibrations, at 0 K", "program": "dft", "known_error": "In our tests against measurements, in r²SCAN, electronic permittivities under 5, in transition metals' compounds, were typically 10% off (4 crystals), and static ones under 20 were 4% off (85, mostly measured at room temperature)."}, "notes": ["The indices and the reflectance, at normal incidence, hold well below the gap and above the vibrations, and the polarisability is by Clausius and Mossotti's relation. A single permittivity is a mean over directions, and the single index and the reflectance follow from the mean electronic permittivity. The principal indices are listed lowest first, and the birefringence is their spread.", "Tensors have x along a and y in the plane of a and b, and a Born tensor is that of the atom at its site's listed position, with a row for each direction of the field. An element's sites are numbered in the structure's order.", "The listed frequencies are harmonic, at Γ and transverse, with each degenerate set given once. Stability away from Γ wasn't calculated.", "The remaining notes are on the crystal's structure and ground state.", "The gap in r²SCAN+rVV10 is typically 20 to 30% too narrow, by our tests."], "structure": {"cell": {"a": 7.782, "b": 8.14, "c": 8.801, "alpha": 83.16, "beta": 65.33, "gamma": 66.4}, "sites": [["Sr", "2i", 0.0748, 0.2241, 0.4748], ["Mo", "2i", 0.2232, 0.9664, 0.0503], ["Mo", "2i", 0.2301, 0.3736, 0.8031], ["Se", "2i", 0.256, 0.5508, 0.1455], ["Se", "2i", 0.2687, 0.7699, 0.6843], ["O", "2i", 0.0984, 0.5217, 0.0647], ["O", "2i", 0.1063, 0.9027, 0.8713], ["O", "2i", 0.1199, 0.7809, 0.1948], ["O", "2i", 0.14, 0.6293, 0.7153], ["O", "2i", 0.1703, 0.4846, 0.3384], ["O", "2i", 0.1864, 0.8967, 0.5476], ["O", "2i", 0.2335, 0.1691, 0.9248], ["O", "2i", 0.2598, 0.0296, 0.2091], ["O", "2i", 0.2769, 0.2803, 0.6176], ["O", "2i", 0.4506, 0.802, 0.9293], ["O", "2i", 0.4537, 0.3881, 0.7779]], "relaxed_in": "r²SCAN+rVV10", "starting_structure": "a measured one from the Crystallography Open Database"}, "values": {"static_permittivity": 11.0, "electronic_permittivity": 3.84, "ionic_permittivity": 7.18, "refractive_index": 1.96, "principal_refractive_indices": [1.811, 1.918, 2.138], "birefringence": 0.328, "reflectance_below_the_gap": 0.105, "electronic_polarisability_Å3_per_formula_unit": 26.9, "static_permittivity_tensor": [[6.87, 3.06, 0.46], [3.06, 17.3, -3.84], [0.46, -3.84, 8.9]], "electronic_permittivity_tensor": [[3.51, 0.3, 0.12], [0.3, 4.41, -0.3], [0.12, -0.3, 3.61]], "born_charges_e": [{"site": "Sr", "mean": 2.87, "tensor": [[2.37, 0.28, 0.44], [0.18, 2.64, -0.1], [0.65, -0.08, 3.59]]}, {"site": "Mo1", "mean": 5.47, "tensor": [[4.15, 0.69, -0.01], [0.74, 7.65, -1.5], [-0.08, -0.78, 4.61]]}, {"site": "Mo2", "mean": 5.58, "tensor": [[4.84, 0.98, -0.22], [0.73, 7.2, -1.73], [0.33, -1.19, 4.71]]}, {"site": "Se1", "mean": 3.36, "tensor": [[3.68, 0.51, 1.17], [0.31, 4.02, 0.17], [0.49, -0.41, 2.36]]}, {"site": "Se2", "mean": 2.78, "tensor": [[1.53, 0.48, 0.16], [1.02, 3.4, 0.39], [0.11, -0.12, 3.4]]}, {"site": "O1", "mean": -2.12, "tensor": [[-3.5, 0.07, -0.21], [-0.43, -1.31, -0.6], [-0.58, -0.23, -1.54]]}, {"site": "O2", "mean": -2.01, "tensor": [[-1.7, -0.04, -0.49], [0.35, -1.96, -1.23], [0.31, -1.0, -2.36]]}, {"site": "O3", "mean": -2.03, "tensor": [[-1.08, -1.03, 0.23], [-0.52, -3.76, 0.54], [0.23, 0.67, -1.27]]}, {"site": "O4", "mean": -1.9, "tensor": [[-1.17, -0.54, 0.09], [-1.2, -3.47, 0.98], [0.02, 0.66, -1.05]]}, {"site": "O5", "mean": -1.67, "tensor": [[-1.01, -0.02, -0.3], [-0.32, -1.6, 0.78], [0.32, 0.43, -2.39]]}, {"site": "O6", "mean": -1.53, "tensor": [[-0.95, 0.04, -0.11], [0.35, -1.77, 0.5], [-0.84, 1.03, -1.87]]}, {"site": "O7", "mean": -2.78, "tensor": [[-0.78, -0.79, 0.48], [-0.77, -5.53, 3.02], [0.4, 2.5, -2.04]]}, {"site": "O8", "mean": -1.47, "tensor": [[-1.22, -0.5, -0.89], [-0.38, -1.06, -0.25], [-0.82, -0.46, -2.15]]}, {"site": "O9", "mean": -1.6, "tensor": [[-1.21, -0.41, -0.77], [-0.26, -1.12, -0.2], [-0.95, -0.57, -2.46]]}, {"site": "O10", "mean": -1.47, "tensor": [[-1.02, 0.62, 0.42], [0.67, -2.39, -0.92], [0.3, -0.56, -0.99]]}, {"site": "O11", "mean": -1.48, "tensor": [[-2.94, -0.34, 0.02], [-0.46, -0.93, 0.13], [0.11, 0.11, -0.57]]}], "infrared_active_frequencies_cm-1": [75, 85, 107, 115, 124, 126, 134, 138, 152, 168, 178, 185, 187, 191, 207, 216, 239, 246, 262, 279, 291, 299, 319, 330, 338, 367, 377, 387, 389, 404, 464, 473, 535, 563, 574, 605, 685, 719, 808, 858, 866, 910, 938, 950, 970], "permittivity_that_each_adds": [0.07, 0.11, 0.08, 0.06, 0.01, 0.16, 0.06, 0.21, 0.86, 0.08, 0.37, 0.14, 0.0, 0.11, 0.17, 0.49, 1.21, 0.39, 0.16, 0.15, 0.01, 0.01, 0.23, 0.25, 0.02, 0.01, 0.0, 0.02, 0.03, 0.0, 0.05, 0.03, 0.04, 0.08, 0.49, 0.17, 0.51, 0.02, 0.09, 0.03, 0.02, 0.09, 0.05, 0.02, 0.02], "other_optical_frequencies_cm-1": [71, 91, 97, 109, 110, 112, 120, 126, 139, 150, 156, 166, 174, 176, 182, 190, 190, 205, 206, 225, 256, 262, 265, 271, 292, 317, 328, 347, 354, 365, 382, 389, 408, 468, 480, 533, 550, 642, 643, 725, 743, 809, 871, 875, 903, 926, 969, 987], "highest_polar_longitudinal_frequency_cm-1": 991}, "ground_state": {"method": "r²SCAN+rVV10", "program": "dft", "energy_above_hull_meV_per_atom": 0, "magnetic_order": "none"}, "notes_on_the_results": {"notes": ["Light that passes straight through the layers has indices of 1.914 and 2.138, which differ by 0.224.", "For a field straight across the layers the static permittivity is 5.27. Of the 7.18 that the ions add to the mean permittivity, 1.21 comes from the vibration at 239 cm⁻¹ (kinetic energy 73% O and 18% Mo) and 0.86 from that at 152 cm⁻¹ (46% O, 27% Se and 26% Sr). The lowest vibration that adds 0.1 or more is at 85 cm⁻¹ (55% Mo, 32% O and 12% Se), and adds 0.11. The polar vibrations' mean frequency, weighted by what each adds and taken over inverse squares, is 207 cm⁻¹. That leaves out those under 85 cm⁻¹, which together add only 0.07.", "The lowest optical vibration's kinetic energy is 54% Sr, 25% O and 20% Se, and the highest one's 93% O.", "The structure's symmetry forbids piezoelectricity."]}, "run_times": {"this_property": ["r²SCAN+rVV10 finite-difference Γ-point phonons with their ground state (32 atoms, 36 k-points): 35 s on one H100 GPU.", "r²SCAN DFPT permittivity and Born charges with their ground state (32 atoms, 36 k-points, further k-points of its own for the field's response): 75 s on 16 vCPUs (Intel Xeon).", "Together these used 20 vCPU-minutes and 35 s of an H100."]}}